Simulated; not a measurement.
{"formula": "PbInPuBr6", "space_group": "P-31c", "property": "band gap", "method": {"name": "HSE06, without phonons or spin–orbit coupling", "program": "dft", "known_error": "We have no test on such magnets, and in our tests on four magnetic dioxides of actinides HSE06 missed the measured gap by 0.3 eV on average."}, "notes": ["The least direct gap is taken within one spin.", "Spin–orbit coupling, which is left out, splits a partly filled f shell, and may change this gap markedly.", "The remaining notes are on the crystal's structure and ground state.", "A partly filled 5f shell has several states in r²SCAN, and a calculation can end in one that is up to 0.1 eV per atom above the lowest, with another gap and another ranking of the magnetic orders.", "r²SCAN puts the filled 5f levels of plutonium too high and the empty ones too low, so the real gap may be much wider than r²SCAN's, as it was by 1.5 to 2 eV in our tests of three dioxides.", "r²SCAN+rVV10 can choose the wrong magnetic order, or give one to a crystal that really has none."], "caution": "The crystal's structure or ground state is in some doubt; see the notes after the results.", "structure": {"cell": {"a": 7.632, "c": 13.347}, "sites": [["Pb", "2c", "1/3", "2/3", 0.25], ["In", "2b", 0, 0, 0], ["Pu", "2d", "2/3", "1/3", 0.25], ["Br", "12i", 0.0141, 0.3686, 0.6264]], "relaxed_in": "r²SCAN+rVV10", "starting_structure": "a calculated one from the Alexandria database"}, "values": {"band_gap_eV": 2.57, "gap_type": "indirect", "valence_top_at": "Γ", "conduction_bottom_at": "M", "least_direct_gap_eV": 2.62, "least_direct_gap_at": "Γ", "band_gap_with_spin_orbit_eV": null}, "ground_state": {"method": "r²SCAN+rVV10", "program": "dft", "energy_above_hull_meV_per_atom": 50, "band_gap_eV": 1.09, "band_gap_with_spin_orbit_eV": 0.9, "magnetic_order": "ferromagnetic", "kind_of_order_is_decided_in_this_method": false}, "notes_on_the_results": {"notes": ["Both edges belong to the majority spin.", "HSE06 with spin–orbit coupling isn't set up here for magnets. The change that the coupling makes in r²SCAN+rVV10 would leave a gap of 2.37 eV, but what it does to this partly filled shell there needn't hold in HSE06.", "The remaining notes are on the crystal's structure and ground state.", "The ground state's moments on plutonium are the spins alone, without the orbital moments that spin–orbit coupling brings. The real moments on plutonium, and their order, may be quite different, or they may vanish.", "The magnetic order is undecided, since the lowest states are too close to rank with confidence. The spins lie 7.6 Å or more apart and hardly couple, so they would be paramagnetic at all but the lowest temperatures.", "A distortion to a lower symmetry strains the crystal by up to 0.3% and shifts atoms by up to 0.03 Å, which is averaged out in the structure that is given."]}, "run_times": {"this_property": ["HSE06 single point with band energies, 2 runs (18 atoms, 12 k-points, bands at 4 k-points, spin-polarised): 4.8 to 7.5 min each on 32 vCPUs.", "PBEsol+U single point, 2 runs (18 atoms, 4 k-points, spin-polarised): 9 to 21 s each on 4 vCPUs (AMD EPYC).", "PBEsol+U search for the lowest filling of the orbitals (18 atoms, 4 k-points, spin-polarised, light settings): 59 s on 4 vCPUs (AMD EPYC).", "Together these used 6.6 vCPU-hours."]}}